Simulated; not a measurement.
{"material": "amorphous SiO₂/largely crystalline HfO₂ with an oxide layer of 75% Gd and 25% Th", "family": "dipole layers between amorphous silica and largely crystalline hafnia", "design": {"dopant": "Gd", "codopant": "Th", "share": 25}, "added_cations_1e14_per_cm2": {"Gd": 5.44, "Th": 1.81}, "method": "Learned potentials made this structure. NEP89 quenched the two films, and PET-MAD relaxed them, and then, with every mass set to 25 u, melted the middle of the stack at 5000 K, held it at 3200 K for 4.5 ps, cooled it to 1400 K in 9 ps and then to 100 K, and relaxed it. r²SCAN in VASP at 420 eV (PAW, Γ point, dipole correction) then relaxed it for up to 12 steps, towards 0.12 eV/Å. Atoms tagged 0 stayed where the potentials put them, and those tagged 2 moved as one body. A threshold shift is the vacuum step of a blank, which is the same stack with a layer of HfO₂, less this stack's. The learned potential is poor for open 4f shells, so it melted Y in place of Gd, and only the DFT relaxation tells the two apart. There Gd is trivalent, with its 4f electrons held in the core, so their levels are left out of the gap. Our DFT code has no PAW file of Eu, Gd or Yb with 4f in the core, so VASP calculated these cells. The undoped ones are our DFT code's.", "check_against_measurements": "This method missed its check: for six elements, differences between mean shifts were 0.32 V off, where 0.25 was allowed and predicting no change gives 0.44. That supports a large change's direction, and not its size. The other quantities are unchecked. Measured with Gd alone, in other stacks: about −0.35 V from a cap of unknown dose, though +0.11 V without the gate's silicon overlayer (Caraveo-Frescas et al., Applied Physics Letters, 2012). No measured shift was compared for Th.", "limits": "There is no silicon channel, gate metal or fixed charge, and the layer was put at the interface by hand. The potentials have no explicit long-range electrostatics. PET-MAD's energies favour large dipoles more than r²SCAN's do, so it probably exaggerates differences between layers. The slab's free faces can set its gap. The melt's height is fixed by an assumed volume for each oxide, which the added thickness mostly repeats.", "note": "This is one small glass. Its step scatters from glass to glass by 0.6 to 1.2 V, depending on the layer, so only the mean of many is a prediction. A state's shares are of its weight inside VASP's PAW spheres, and another division would give other shares.", "zero_of_the_shifts": "The blank only adds HfO₂ to HfO₂, which should shift nothing, yet its vacuum step lies 0.26 ± 0.05 V from that of the stack with no layer, for an unknown cause. So the zero of these shifts is unsure by about that much, and those from the blank were mostly more negative than the measured ones.", "threshold_shift_of_all_cells_V": {"mean": -0.355, "standard_error": 0.073, "cells": 128, "mean_from_the_stack_with_no_layer": -0.09}, "r2SCAN": {"vacuum_step_hafnia_less_silica_eV": -1.845, "slab_gap_eV": 3.747, "highest_filled_state_shares": {"O": 0.95, "Si": 0.01, "Hf": 0.0, "Gd": 0.04, "Th": 0.0}, "lowest_empty_state_shares": {"O": 0.14, "Si": 0.0, "Hf": 0.3, "Gd": 0.05, "Th": 0.51}, "threshold_shift_V": 0.742, "largest_force_left_eV_per_angstrom": 0.754, "dopants": {"Gd": {"effective_coordination_number": 4.74, "oxygen_bond_angstrom": 2.269, "share_of_its_oxygens_on_Si": 0.76, "share_of_its_oxygens_on_Hf": 0.28}, "Th": {"effective_coordination_number": 5.84, "oxygen_bond_angstrom": 2.363, "share_of_its_oxygens_on_Si": 0.43, "share_of_its_oxygens_on_Hf": 0.64}}, "Si_O_Si_bridges": 39, "oxygens_on_one_Si": 18, "O_O_bonds": 0}, "structure_from_the_learned_potentials": {"cell_angstrom": [10.5, 10.5, 29.0], "elements": "O Si O Si O O Si Si O Si O Si O O O O Si O O O O Si Si O O O Si O O O O O Si O O O O Si O O O O Si O O Si Si Si O O O Si O O Si O O O O O O Si Si O O O O O Si Si Si Si O O O O O Hf O Hf O Hf O O O O Hf O O O Hf O O O Hf Hf O O O O O Hf O O O Hf O O O O O Hf Hf Hf Hf Hf Hf O O Hf O O O O Hf Hf O Hf O O Hf O Hf O O O O Hf Hf Hf O O O O Gd Gd O O Th O Th O O O Gd O O O Gd O O Gd Gd O O", "tags": "110001111000001110101000011001101010100010010100000011001001111111111100121211121111221212211211111221221222122112122122212212122222111122121211111111111111111111111", "positions_angstrom": [[1.747, 7.522, 10.335], [8.975, 0.48, 14.543], [5.775, 4.204, 5.318], [0.482, 7.724, 5.961], [7.397, 4.171, 7.328], [2.974, 3.41, 9.647], [6.074, 0.478, 10.75], [2.259, 0.238, 11.923], [0.03, 0.33, 15.003], [7.151, 4.893, 5.881], [1.87, 5.605, 8.196], [2.647, 4.184, 8.207], [4.549, 8.046, 6.219], [10.038, 4.964, 7.193], [6.786, 3.06, 9.39], [0.856, 6.293, 15.12], [5.771, 6.971, 9.67], [0.224, 9.252, 5.417], [7.169, 7.837, 9.703], [6.677, 8.81, 7.332], [6.174, 1.996, 13.755], [1.114, 0.074, 5.869], [10.056, 5.0, 5.561], [2.691, 8.866, 8.122], [0.391, 0.531, 7.238], [2.764, 10.107, 13.336], [6.392, 4.002, 10.643], [0.072, 7.45, 7.537], [1.223, 1.496, 5.088], [10.195, 6.07, 9.7], [8.889, 1.53, 13.258], [8.544, 4.627, 5.057], [2.897, 8.508, 9.75], [0.797, 4.043, 5.081], [4.864, 1.333, 10.011], [3.434, 2.932, 5.372], [6.96, 10.337, 9.55], [5.918, 7.465, 6.85], [4.088, 4.281, 7.471], [10.306, 6.548, 5.079], [7.699, 6.175, 14.926], [8.363, 1.619, 7.423], [0.286, 5.98, 8.217], [0.055, 6.412, 12.219], [2.669, 10.062, 5.923], [1.826, 4.956, 15.046], [9.507, 0.617, 8.045], [7.537, 9.067, 8.678], [5.611, 6.534, 8.142], [2.092, 7.518, 5.909], [8.942, 9.605, 8.15], [4.738, 3.371, 6.275], [7.461, 3.789, 11.84], [9.783, 1.144, 9.519], [7.131, 2.637, 7.812], [1.788, 3.089, 7.334], [0.859, 3.779, 14.367], [5.706, 2.26, 7.045], [6.842, 6.506, 5.913], [9.116, 7.959, 19.709], [4.39, 7.792, 10.025], [7.534, 2.449, 12.883], [7.531, 4.599, 15.38], [6.086, 5.59, 10.475], [4.945, 3.508, 11.39], [2.762, 9.892, 10.604], [7.228, 1.362, 11.529], [5.504, 9.987, 11.866], [3.882, 2.471, 10.616], [0.178, 7.215, 10.818], [1.808, 2.898, 5.697], [3.081, 8.616, 6.557], [8.732, 4.326, 16.435], [2.047, 9.027, 23.939], [0.277, 5.137, 18.388], [5.547, 9.025, 23.935], [5.559, 5.508, 20.309], [0.41, 6.784, 19.688], [6.019, 4.052, 15.72], [3.798, 2.628, 23.501], [2.126, 0.236, 20.18], [3.834, 1.628, 19.814], [8.367, 9.55, 14.069], [5.748, 9.907, 15.673], [3.8, 4.097, 22.11], [7.299, 4.096, 22.119], [5.489, 4.241, 18.726], [2.056, 6.584, 23.884], [5.56, 8.005, 20.171], [0.297, 4.1, 22.123], [7.297, 2.623, 23.506], [2.04, 8.01, 20.105], [5.591, 0.235, 20.292], [9.047, 6.583, 23.89], [3.755, 6.868, 19.843], [0.396, 1.51, 19.714], [3.994, 2.915, 18.15], [2.065, 10.012, 16.511], [0.205, 10.413, 18.47], [2.051, 3.776, 23.931], [7.301, 1.371, 21.92], [5.48, 9.389, 18.719], [3.806, 6.626, 21.925], [0.29, 1.374, 21.925], [3.834, 5.445, 18.384], [5.55, 5.215, 22.407], [0.295, 9.346, 22.125], [7.3, 6.624, 21.928], [9.163, 2.687, 19.592], [3.796, 9.345, 22.118], [9.045, 3.775, 23.939], [8.893, 4.323, 18.425], [2.147, 4.147, 18.47], [3.799, 7.877, 23.512], [2.158, 9.423, 18.508], [0.297, 7.879, 23.519], [9.047, 5.216, 22.415], [3.861, 8.233, 18.274], [5.548, 1.332, 23.871], [7.297, 7.876, 23.515], [3.796, 1.371, 21.919], [8.912, 0.248, 20.248], [7.299, 9.343, 22.121], [5.549, 6.581, 23.885], [8.885, 9.502, 18.474], [0.296, 2.628, 23.509], [5.561, 2.797, 20.18], [5.548, 10.459, 22.402], [0.299, 6.626, 21.933], [9.045, 9.027, 23.943], [2.046, 10.463, 22.408], [5.545, 3.774, 23.932], [7.287, 6.868, 19.806], [7.17, 5.481, 18.333], [7.059, 8.22, 18.065], [8.968, 5.499, 20.213], [2.046, 1.336, 23.876], [9.046, 10.463, 22.409], [7.304, 1.623, 19.838], [2.05, 5.216, 22.409], [3.889, 1.913, 15.05], [9.043, 1.333, 23.882], [8.042, 3.73, 14.077], [7.038, 2.906, 18.143], [0.651, 8.528, 15.772], [7.37, 8.327, 15.604], [3.174, 5.163, 14.192], [4.003, 0.293, 18.275], [1.651, 1.706, 15.792], [0.95, 2.373, 17.828], [6.112, 1.599, 16.383], [8.116, 1.156, 15.746], [3.099, 1.745, 11.853], [9.828, 8.559, 10.848], [9.803, 5.251, 13.732], [0.733, 0.568, 12.021], [7.146, 0.272, 18.255], [2.226, 4.192, 16.427], [9.348, 0.1, 11.267], [2.086, 2.766, 20.008], [0.88, 7.866, 17.903], [4.577, 3.655, 13.879], [4.769, 0.06, 13.746], [9.179, 8.833, 16.594], [2.054, 5.482, 20.211]]}, "structure_after_r2SCAN": {"cell_angstrom": [10.5, 10.5, 29.0], "elements": "O Si O Si O O Si Si O Si O Si O O O O Si O O O O Si Si O O O Si O O O O O Si O O O O Si O O O O Si O O Si Si Si O O O Si O O Si O O O O O O Si Si O O O O O Si Si Si Si O O O O O Hf O Hf O Hf O O O O Hf O O O Hf O O O Hf Hf O O O O O Hf O O O Hf O O O O O Hf Hf Hf Hf Hf Hf O O Hf O O O O Hf Hf O Hf O O Hf O Hf O O O O Hf Hf Hf O O O O Gd Gd O O Th O Th O O O Gd O O O Gd O O Gd Gd O O", "tags": "110001111000001110101000011001101010100010010100000011001001111111111100121211121111221212211211111221221222122112122122212212122222111122121211111111111111111111111", "positions_angstrom": [[1.74, 7.615, 10.248], [9.836, 1.081, 14.166], [5.775, 4.204, 5.318], [0.482, 7.724, 5.961], [7.397, 4.171, 7.328], [3.009, 3.396, 9.642], [6.218, 0.59, 10.872], [2.46, 0.111, 11.905], [0.924, 1.086, 14.554], [7.151, 4.893, 5.881], [1.87, 5.605, 8.196], [2.647, 4.184, 8.207], [4.549, 8.046, 6.219], [10.038, 4.964, 7.193], [6.808, 3.081, 9.393], [1.707, 6.801, 14.804], [5.774, 6.98, 9.658], [0.224, 9.252, 5.417], [7.174, 7.815, 9.679], [6.677, 8.81, 7.332], [6.804, 2.225, 13.852], [1.114, 0.074, 5.869], [10.056, 5.0, 5.561], [2.691, 8.866, 8.122], [0.391, 0.531, 7.238], [3.066, 9.976, 13.3], [6.34, 4.031, 10.595], [0.072, 7.45, 7.537], [1.223, 1.496, 5.088], [10.228, 6.05, 9.712], [9.468, 2.13, 12.898], [8.544, 4.627, 5.057], [2.958, 8.514, 9.712], [0.797, 4.043, 5.081], [4.97, 1.365, 10.109], [3.434, 2.932, 5.372], [7.006, 10.303, 9.672], [5.918, 7.465, 6.85], [4.088, 4.281, 7.471], [10.306, 6.548, 5.079], [8.385, 6.692, 14.797], [8.363, 1.619, 7.423], [0.286, 5.98, 8.217], [0.206, 6.721, 12.188], [2.669, 10.062, 5.923], [2.741, 5.542, 14.74], [9.507, 0.617, 8.045], [7.537, 9.067, 8.678], [5.611, 6.534, 8.142], [2.092, 7.518, 5.909], [8.942, 9.605, 8.15], [4.738, 3.371, 6.275], [7.365, 3.971, 11.862], [9.844, 1.171, 9.497], [7.131, 2.637, 7.812], [1.788, 3.089, 7.334], [1.81, 4.244, 14.184], [5.706, 2.26, 7.045], [6.842, 6.506, 5.913], [10.207, 8.604, 19.348], [4.409, 7.777, 10.029], [7.915, 2.658, 12.709], [8.261, 5.144, 15.294], [6.018, 5.602, 10.468], [4.949, 3.51, 11.411], [3.0, 9.892, 10.555], [7.474, 1.511, 11.501], [5.706, 10.286, 12.158], [3.884, 2.456, 10.65], [0.186, 7.31, 10.705], [1.808, 2.898, 5.697], [3.081, 8.616, 6.557], [9.715, 4.865, 16.035], [3.18, 9.64, 23.489], [1.413, 6.001, 17.949], [6.68, 9.638, 23.485], [6.693, 6.092, 19.853], [1.471, 7.481, 19.328], [6.802, 4.661, 15.891], [4.931, 3.241, 23.051], [3.199, 0.841, 19.704], [4.944, 2.247, 19.382], [9.136, 10.187, 13.686], [6.617, 10.302, 15.756], [4.933, 4.71, 21.66], [8.433, 4.709, 21.67], [6.616, 4.833, 18.238], [3.189, 7.198, 23.434], [6.69, 8.578, 19.651], [1.43, 4.713, 21.673], [8.43, 3.236, 23.056], [3.161, 8.628, 19.621], [6.696, 0.798, 19.841], [10.18, 7.196, 23.441], [4.898, 7.514, 19.404], [1.404, 2.204, 19.33], [4.994, 3.583, 17.797], [3.218, 10.55, 15.986], [1.358, 11.383, 17.78], [3.184, 4.389, 23.481], [8.434, 1.984, 21.47], [6.626, 9.968, 18.199], [4.939, 7.239, 21.475], [1.423, 1.987, 21.475], [4.952, 6.106, 17.971], [6.683, 5.828, 21.958], [1.428, 9.959, 21.676], [8.433, 7.237, 21.479], [10.164, 3.362, 19.428], [4.929, 9.959, 21.669], [10.178, 4.388, 23.489], [10.201, 4.861, 18.049], [3.242, 4.867, 18.146], [4.932, 8.49, 23.062], [3.22, 10.053, 18.049], [1.43, 8.492, 23.069], [10.18, 5.829, 21.965], [4.912, 8.905, 17.842], [6.682, 1.945, 23.421], [8.431, 8.489, 23.065], [4.929, 1.984, 21.47], [10.173, 0.843, 19.784], [8.433, 9.956, 21.671], [6.682, 7.195, 23.435], [10.164, 10.056, 17.963], [1.429, 3.241, 23.059], [6.668, 3.368, 19.702], [6.682, 11.072, 21.952], [1.433, 7.24, 21.484], [10.178, 9.64, 23.493], [3.179, 11.076, 21.958], [6.678, 4.387, 23.482], [8.427, 7.428, 19.348], [8.382, 5.984, 17.948], [8.26, 8.761, 17.655], [10.152, 6.112, 19.798], [3.179, 1.949, 23.426], [10.179, 11.076, 21.959], [8.43, 2.181, 19.412], [3.184, 5.829, 21.959], [4.385, 2.451, 14.729], [10.177, 1.946, 23.432], [8.428, 4.226, 13.934], [8.173, 3.399, 17.755], [1.679, 9.166, 15.094], [8.31, 8.864, 15.299], [4.048, 5.766, 13.834], [5.203, 1.0, 17.804], [2.341, 2.397, 15.696], [1.488, 3.478, 17.611], [7.097, 2.088, 16.151], [9.097, 1.683, 15.479], [3.027, 1.694, 11.798], [9.723, 8.551, 10.592], [10.504, 5.43, 13.735], [0.901, 0.096, 12.021], [8.365, 0.774, 17.889], [3.243, 4.823, 16.118], [9.429, 0.052, 11.243], [3.148, 3.356, 19.535], [1.665, 8.793, 17.597], [5.445, 4.186, 13.745], [4.95, 0.318, 14.113], [10.223, 9.525, 16.041], [3.174, 6.12, 19.821]]}, "run_times": ["melt and quench of 2 cells with the learned potential PET-MAD, 64 runs (165 atoms): 2,091 to 6,829 s each on 4 vCPUs (AMD EPYC, Intel Xeon).", "r²SCAN relaxation in VASP, 128 runs (165 atoms): 1,042 to 4,880 s each on 16 vCPUs (AMD EPYC, Intel Xeon).", "HSE06 single point in VASP, 4 runs (165 atoms): 1,781 to 2,546 s each on 16 vCPUs (AMD EPYC)."]}